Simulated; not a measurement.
{"title": "Diffusion of Cr through IrO₂, by Ir vacancies", "series": ["Cr in conducting borides, oxides and phosphides, on a metal's site", "Guests in IrO₂, on the Ir site"], "method": "Plane-wave PAW DFT in our DFT code, in a neutral periodic cell of the ideal crystal, of fixed size, at 0 K, with no zero-point energy or spin–orbit coupling. The learned potentials PET-MAD-S 1.6 and PET-OMat-S 1.0 proposed starting structures, and give none of the values. r²SCAN relaxed them with quicker settings: a 2×2×2 k-mesh, a smearing of 0.2 eV, coarser grids, larger cores for a host's late metals, and plane waves that fade out around 390 eV. r²SCAN's energies are single points at those structures, on a 5×5×5 mesh (interpolated from a coarser one) with that cutoff at 570 eV and a search for lower electronic and magnetic states, and are extrapolated from a smearing of 0.1 eV to none. PBEsol, RPBE and optB86b-vdW gave single points on the coarse mesh, with spin only where r²SCAN has moments and with those structures stretched to each one's own lattice, and take r²SCAN's correction for the mesh.", "search": "As the barrier was high, each potential led a search of its own. In the one that is kept, the potential found 22 forms and tried 176 paths between them. Over both, r²SCAN made 56 relaxations, screened the saddles that could matter by single points, and made 45 climbing-image elastic bands, from bent starts. No saddle's vibrations were calculated. The search allows one vacancy, within 5.7 Å of the guest, and at most one host atom on a wrong site, so it leaves out clusters of vacancies. This is diffusion through the perfect lattice, while in a real film grain boundaries are often much faster.", "definitions": "The migration barrier is the highest saddle of the lowest path found on which the guest can travel without end, over the defect's lowest form. The pair has to travel as a whole, so the vacancy must also get round the guest, or leave it and come back. A binding energy is positive where the two attract. The activation energies are the highest saddle over the lone guest on its site, with and without the cost of making the vacancy, and hold at low temperature while few guests are paired. But where a vacancy costs less than the binding energy, most guests on these sites are paired in equilibrium, so the one with equilibrium vacancies counts from the pair, and equals the migration barrier. Clusters aren't allowed for. A guest that prefers another sort of site has to pay that difference too. A removed host atom goes to a reservoir at either of two limits. Each is where the host meets that pure element (face-centred cubic Ir; O₂ gas) or, if that comes first, where the other element's vacancies cost nothing. Each method has its own limits, which are named as in r²SCAN. These are outer bounds, which ignore antisites, the host's other compounds and any that the guest would form. A relaxation volume is by how much the defect would swell the crystal at a fixed shape (which the bulk modulus also assumes), and directions are on the conventional cell's three axes.", "known_errors": "Against measurements, the main method's activation energies with equilibrium vacancies, taken at a pure element's chemical potential or midway between the two and not at these records' narrower limits, were 51% off on average (2.25 eV, and at worst 101% too high, for Mo in MoSi₂) for 10 cases in TiC, ZrC, NbC, NiAl, MoSi₂, TiSi₂, CoSi₂ and TiN, and 9 were too high. That misses our mark for the values. The other functionals erred alike. The cell's size and the search's limits explain a part. The rest, which wasn't tested, is probably that real samples are off stoichiometry, and diffuse by clusters of defects or along boundaries. So diffusion in a real film may be many decades faster. The barrier wasn't checked apart from the other terms. In tests, a final mesh 1.6 times as dense moved 9 barriers by 0.01 eV on average (0.4% of their size, and 0.03 eV at most), and 21 vacancies' formation energies by 0.03 eV on average (1.4% of their size, and 0.13 eV at most). Cells of twice the size moved 14 barriers by 0.09 eV on average (3.0% of their size, and 0.39 eV at most), and 12 vacancies' formation energies by 0.07 eV on average (2.3% of their size, and 0.29 eV at most). VASP in our DFT code's place moved 7 barriers by 0.01 eV on average (0.3% of their size, and 0.02 eV at most), and 4 vacancies' formation energies by 0.01 eV on average (0.3% of their size, and 0.02 eV at most). The search can miss a lower path or form. Of 53 routes that a test searched again, twice as hard and with other potentials, 4 ended with a saddle or a resting form over 0.1 eV lower, and 2 with one that much higher, by up to 23% of the barrier. Binding energies are less sure in proportion. The denser mesh moved 7 of them by 0.03 eV on average (9% of their size, and 0.06 eV at most), and the larger cells moved 10 by 0.04 eV (10%, and 0.14 eV at most).", "host": {"name": "IrO₂", "structure": "rutile", "space_group": "P4_2/mnm (136)", "r²SCAN lattice constants, Å": [4.488, 4.488, 3.161], "r²SCAN bulk modulus, GPa": 305, "supercell": "144 sites, at least 12.69 Å from their images", "formation energy, eV per atom": {"r²SCAN": -0.95, "PBEsol": -0.88, "RPBE": -0.61, "optB86b-vdW": -0.95}, "r²SCAN mean Bader charges, e": {"Ir": 1.86, "O": -0.93}, "r²SCAN chemical potentials, in eV from the pure elements'": {"Ir-rich": {"Ir": 0.0, "O": -1.43}, "O-rich": {"Ir": -2.86, "O": 0.0}}}, "values": {"migration barrier, eV": {"r²SCAN": 4.49, "PBEsol": 4.46, "RPBE": 3.87, "optB86b-vdW": 4.33}, "vacancy's formation energy, eV": {"against pure Ir": {"r²SCAN": 3.88, "PBEsol": 2.99, "RPBE": 2.2, "optB86b-vdW": 3.08}, "Ir-rich": {"r²SCAN": 3.88, "PBEsol": 2.99, "RPBE": 2.2, "optB86b-vdW": 3.08}, "O-rich": {"r²SCAN": 1.02, "PBEsol": 0.34, "RPBE": 0.38, "optB86b-vdW": 0.24}}, "activation energy with equilibrium vacancies, eV": {"Ir-rich": {"r²SCAN": 8.36, "PBEsol": 7.46, "RPBE": 6.06, "optB86b-vdW": 7.41}, "O-rich": {"r²SCAN": 5.5, "PBEsol": 4.8, "RPBE": 4.24, "optB86b-vdW": 4.57}}, "binding energy of the lowest pair, eV": {"r²SCAN": 0.01, "PBEsol": 0.0, "RPBE": 0.01, "optB86b-vdW": 0.0}, "activation energy at a fixed concentration of vacancies, eV": {"r²SCAN": 4.48, "PBEsol": 4.47, "RPBE": 3.86, "optB86b-vdW": 4.33}, "r²SCAN binding energy of a pair 5.71 Å apart, partly with the quicker settings, eV": 0.01, "the path's highest hop that moves the guest": {"in which": "the guest moves 2.24 Å", "its top over the lowest pair, eV": {"r²SCAN": 2.87, "PBEsol": 2.51, "RPBE": 2.12, "optB86b-vdW": 2.53}}, "directions": "That barrier is for travel along [1 -1 0] or any equivalent. A vacancy that goes further than 5.7 Å from the guest wasn't tried, and might open more directions at that barrier.", "migration barrier within the (0 0 1) plane or any equivalent (an upper bound), eV": {"r²SCAN": 4.67, "PBEsol": 4.46, "RPBE": 3.87, "optB86b-vdW": 4.33}, "migration barrier in all three dimensions (an upper bound), eV": {"r²SCAN": 4.76, "PBEsol": 4.6, "RPBE": 4.05, "optB86b-vdW": 4.49}, "agreement": "r²SCAN, PBEsol, RPBE and optB86b-vdW put the migration barrier from 3.87 to 4.49 eV, a spread of 14% of r²SCAN's value."}, "rates": {"about": "Each is log₁₀ of a rate in s⁻¹, as ν exp(−E/kT) with that functional's energy. ν is 4.2 THz, the frequency in a sine-shaped well of the limiting hop's r²SCAN height, length and mass. That leaves out the entropy and the number of equivalent hops, which can add two or more decades, and an error of 0.1 eV is 0.75 decades at 400 °C.", "one pair's passages over the highest saddle": {"100 °C": {"r²SCAN": -48.1, "PBEsol": -47.7, "RPBE": -39.6, "optB86b-vdW": -45.9}, "400 °C": {"r²SCAN": -21.0, "PBEsol": -20.8, "RPBE": -16.3, "optB86b-vdW": -19.8}, "800 °C": {"r²SCAN": -8.5, "PBEsol": -8.3, "RPBE": -5.5, "optB86b-vdW": -7.7}}}, "the lowest form, in r²SCAN": {"form": "The guest is on a site of Ir, 0.0 Å from its centre. Empty site: Ir (5.5 Å from the guest).", "guest's nearest atoms' distances, Å": {"O": [1.94, 1.95, 1.96, 1.96, 1.96, 1.97]}, "guest's Bader charge, e": 1.96, "guest's Bader volume, Å³": 7.6, "guest's moment, μB": 2.46, "relaxation volume, Å³": -6.4, "atoms around the guest (x y z from it, Å)": "O -1.37 -1.38 0.00; O 1.38 1.37 0.00; O -0.85 0.86 -1.54; O 0.86 -0.85 1.54; O 0.86 -0.86 -1.54; O -0.87 0.85 1.55; Ir 0.00 0.00 3.12; Ir 0.01 0.00 -3.12; O -3.10 1.39 0.00; O -1.39 3.11 0.03; O 1.39 -3.11 -0.01; O 3.11 -1.39 0.00"}, "the highest saddle, in r²SCAN": {"on a hop in which": "an atom of Ir moves 1.73 Å", "that atom's nearest atoms' distances, Å": {"O": [1.76, 1.86, 1.93, 2.1]}, "guest's nearest atoms' distances, Å": {"O": [1.88, 1.91, 1.97, 1.97, 2.0, 2.07]}, "guest's Bader charge, e": 1.92, "guest's Bader volume, Å³": 7.6, "guest's moment, μB": 2.51, "relaxation volume, Å³": -0.4, "atoms around the guest (x y z from it, Å)": "O -1.38 -1.27 0.07; O 0.86 -0.78 -1.51; O -0.86 0.94 -1.50; O 0.87 -0.74 1.61; O 1.34 1.48 -0.07; O -0.70 1.16 1.56; Ir 0.40 2.80 0.84; Ir 0.02 0.11 -3.08; Ir 0.06 0.17 3.20; O 1.39 -2.99 0.06; O 3.13 -1.28 0.06; Ir -2.25 -2.12 -1.51; O -3.12 1.51 0.06; Ir 2.26 -2.14 -1.52; O -1.35 3.20 0.11; Ir 2.24 -2.12 1.64; Ir -2.24 -2.12 1.64"}, "path": {"about": "Energies here are r²SCAN's with the quicker settings, over form A, which is the lowest with the final ones. These hops can be repeated without end, and each round advances the guest by 3.17 Å along [1 -1 0] on average.", "forms": {"A": {"energy, eV": 0.0, "form": "The guest is on a site of Ir, 0.0 Å from its centre. Empty site: Ir (5.5 Å from the guest)."}, "B": {"energy, eV": 0.02, "form": "The guest is on a site of Ir, 0.0 Å from its centre. Empty site: Ir (4.5 Å from the guest)."}, "C": {"energy, eV": 2.54, "form": "The guest lies off the sites, 1.63 Å from the nearest. Empty sites: Ir (2.2 Å from the guest), Ir (2.2 Å from the guest)."}, "D": {"energy, eV": 4.16, "form": "The guest is on a site of Ir, 0.13 Å from its centre. Empty or shared sites: Ir (3.7 Å from the guest), Ir (4.6 Å from the guest). An atom of Ir (3.0 Å from the guest) lies off the sites, 1.81 Å from an atom of O."}, "E": {"energy, eV": 2.36, "form": "The guest is on a site of Ir, 0.05 Å from its centre. Empty or shared sites: Ir (3.5 Å from the guest), Ir (4.4 Å from the guest). An atom of Ir (3.6 Å from the guest) lies off the sites, 1.84 Å from an atom of O."}, "F": {"energy, eV": 0.18, "form": "The guest is on a site of Ir, 0.06 Å from its centre. Empty site: Ir (3.5 Å from the guest)."}}, "hops": [{"from": "B", "to": "C", "in which": "the guest moves 2.24 Å", "top, eV": 2.85}, {"from": "C", "to": "B", "in which": "the guest moves 2.24 Å", "top, eV": 2.85}, {"from": "B", "to": "D", "in which": "an atom of Ir moves 1.84 Å", "top, eV": 4.41}, {"from": "D", "to": "E", "in which": "an atom of Ir moves 1.73 Å", "top, eV": 4.49}, {"from": "E", "to": "F", "in which": "an atom of Ir moves 1.27 Å", "top, eV": 3.25}, {"from": "F", "to": "E", "in which": "an atom of Ir moves 1.27 Å", "top, eV": 3.25}, {"from": "E", "to": "D", "in which": "an atom of Ir moves 1.73 Å", "top, eV": 4.49}, {"from": "D", "to": "B", "in which": "an atom of Ir moves 1.84 Å", "top, eV": 4.41}]}, "run_times": ["r²SCAN relaxation of the perfect supercell, in our DFT code (144 atoms): 59 s on 16 vCPUs (AMD EPYC).", "r²SCAN single points at the full cutoff, on the fine mesh with a search for lower electronic states, and on the coarse mesh, in our DFT code, 2 runs (143 to 144 atoms): 539 to 2,387 s each on 32 vCPUs (AMD EPYC).", "single points in PBEsol, RPBE, optB86b-vdW, in our DFT code, 2 runs (143 to 144 atoms): 159 to 240 s each on 8 vCPUs (AMD EPYC).", "relaxations of a reference crystal or molecule in each functional, in our DFT code, 8 runs (1 to 6 atoms): 8 to 46 s each on 8 vCPUs (AMD EPYC, AMD EPYC 9755).", "a search for forms and paths with the learned potential PET-MAD-S 1.6, which only proposes structures (143 atoms): 3,770 s on 8 vCPUs (AMD EPYC).", "a stretch of the search for the lowest path, which is many r²SCAN relaxations and elastic bands, in our DFT code, 3 runs (143 atoms): 325 to 2,717 s each on one H100.", "a search for forms and paths with the learned potential PET-OMat-S 1.0, which only proposes structures (143 atoms): 2,525 s on 8 vCPUs (Intel Xeon).", "r²SCAN single points at the full cutoff, on the fine mesh with a search for lower electronic states, and on the coarse mesh, in our DFT code, 8 runs (143 to 144 atoms): 59 to 105 s each on one H100.", "single points in PBEsol, RPBE, optB86b-vdW, in our DFT code, 2 runs (143 to 144 atoms): 30 to 277 s each on one H100.", "a search for single sites' forms with the learned potential PET-MAD-S 1.6, which only proposes structures, 2 runs (143 to 144 atoms): 243 to 1,328 s each on 4 vCPUs (AMD EPYC).", "r²SCAN relaxations of one site, in our DFT code, 2 runs (143 to 144 atoms): 71 to 344 s each on 8 vCPUs (AMD EPYC, AMD EPYC 9755)."]}